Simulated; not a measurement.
{"series": "Ions by the loss of Br from SiBr₄₋ₙIₙ, in the gas", "what_changes": "the number of Br ligands that I replaces, n", "about": "These values are gathered from the members' own records, and the series may have further members that aren't given here. A pair of members is compared in the methods that have both. The methods disagree on it if two put it in opposite orders, each by more than any stated margin, and it's otherwise too close to tell if one is within that margin. Signs are counted likewise. A percentage is null where the mean size is within the margin. Agreement between methods doesn't show that they're right.", "quantities": [{"quantity": "the threshold at 0 K of dissociative attachment, with the electron on what is lost, in eV", "methods_and_checks": ["A threshold is the least energy that an electron has to bring for the parts at rest, with no barrier or resonance calculated, and a negative one means that the step gives out energy. Single points in PySCF, in a triple-zeta basis with diffuse functions (quadruple zeta for CCSD(T)), on ωB97X-D3(BJ) structures, with a shared spin–orbit shift and, unless the value is vertical, zero-point energy. A member may never have been made. Each ion has the lowest form that any start reached. Other isomers weren't searched for, and may lie lower. Thresholds of attachment aren't checked against measurements."], "members": [{"member": "e⁻ + SiBr4 → SiBr3 + Br⁻", "ωB97M-V": 0.52, "PBE0-D3(BJ)": 0.42, "r²SCAN-D4": 0.32, "B2GP-PLYP-D3(BJ)": 0.48, "CCSD(T)": 0.48}, {"member": "e⁻ + SiBr3I → SiBr2I + Br⁻", "ωB97M-V": 0.46, "PBE0-D3(BJ)": 0.36, "r²SCAN-D4": 0.26, "B2GP-PLYP-D3(BJ)": 0.41, "CCSD(T)": 0.42}, {"member": "e⁻ + SiBr2I2 → SiBrI2 + Br⁻", "ωB97M-V": 0.4, "PBE0-D3(BJ)": 0.3, "r²SCAN-D4": 0.19, "B2GP-PLYP-D3(BJ)": 0.35, "CCSD(T)": 0.34}, {"member": "e⁻ + SiBrI3 → SiI3 + Br⁻", "ωB97M-V": 0.33, "PBE0-D3(BJ)": 0.24, "r²SCAN-D4": 0.13, "B2GP-PLYP-D3(BJ)": 0.29, "CCSD(T)": 0.27}], "agreement": {"margin": 0.05, "all methods": {"on_each_member's_sign": {"agree": 4, "disagree": 0}, "on_each_pair's_order": {"agree": 6, "disagree": 0}}, "PBE0-D3(BJ) against ωB97M-V": {"on_each_member's_sign": {"agree": 4, "disagree": 0}, "on_each_pair's_order": {"agree": 6, "disagree": 0}, "mean_difference": -0.0975, "mean_absolute_difference_as_percent_of_the_mean_size": 22.8, "mean_absolute_difference_in_changes_between_members_as_percent_of_their_mean_size": 4.8}, "r²SCAN-D4 against ωB97M-V": {"on_each_member's_sign": {"agree": 4, "disagree": 0}, "on_each_pair's_order": {"agree": 6, "disagree": 0}, "mean_difference": -0.203, "mean_absolute_difference_as_percent_of_the_mean_size": 47.4, "mean_absolute_difference_in_changes_between_members_as_percent_of_their_mean_size": 4.8}, "B2GP-PLYP-D3(BJ) against ωB97M-V": {"on_each_member's_sign": {"agree": 4, "disagree": 0}, "on_each_pair's_order": {"agree": 6, "disagree": 0}, "mean_difference": -0.045, "mean_absolute_difference_as_percent_of_the_mean_size": 10.5, "mean_absolute_difference_in_changes_between_members_as_percent_of_their_mean_size": 6.3}, "CCSD(T) against ωB97M-V": {"on_each_member's_sign": {"agree": 4, "disagree": 0}, "on_each_pair's_order": {"agree": 6, "disagree": 0}, "mean_difference": -0.05, "mean_absolute_difference_as_percent_of_the_mean_size": 11.7, "mean_absolute_difference_in_changes_between_members_as_percent_of_their_mean_size": 12.7}}}, {"quantity": "the threshold at 0 K of dissociative ionisation, in eV", "methods_and_checks": ["A threshold is the least energy that an electron has to bring for the parts at rest, with no barrier or resonance calculated, and a negative one means that the step gives out energy. Single points in PySCF, in a triple-zeta basis with diffuse functions (quadruple zeta for CCSD(T)), on ωB97X-D3(BJ) structures, with a shared spin–orbit shift and, unless the value is vertical, zero-point energy. A member may never have been made. Each ion has the lowest form that any start reached. Other isomers weren't searched for, and may lie lower. The check that follows covers only the members that are marked as within it. On 16 measured thresholds of dissociative ionisation (of halomethanes, three hydrides and three carbonyls), ωB97M-V is off by a mean of 0.25 eV (2.1%), which passes the limit of 3% that was set beforehand, as do its trends."], "members": [{"member": "e⁻ + SiBr4 → SiBr3⁺ + Br + 2 e⁻", "ωB97M-V": 11.29, "PBE0-D3(BJ)": 11.36, "r²SCAN-D4": 11.36, "B2GP-PLYP-D3(BJ)": 11.28, "CCSD(T)": 11.32}, {"member": "e⁻ + SiBr3I → SiBr2I⁺ + Br + 2 e⁻", "ωB97M-V": 11.1, "PBE0-D3(BJ)": 11.16, "r²SCAN-D4": 11.14, "B2GP-PLYP-D3(BJ)": 11.07, "CCSD(T)": 11.11}, {"member": "e⁻ + SiBr2I2 → SiBrI2⁺ + Br + 2 e⁻", "ωB97M-V": 10.94, "PBE0-D3(BJ)": 10.97, "r²SCAN-D4": 10.95, "B2GP-PLYP-D3(BJ)": 10.87, "CCSD(T)": 10.92}, {"member": "e⁻ + SiBrI3 → SiI3⁺ + Br + 2 e⁻", "ωB97M-V": 10.78, "PBE0-D3(BJ)": 10.8, "r²SCAN-D4": 10.76, "B2GP-PLYP-D3(BJ)": 10.7, "CCSD(T)": 10.73}], "agreement": {"margin": 0.05, "all methods": {"on_each_member's_sign": {"agree": 4, "disagree": 0}, "on_each_pair's_order": {"agree": 6, "disagree": 0}}, "PBE0-D3(BJ) against ωB97M-V": {"on_each_member's_sign": {"agree": 4, "disagree": 0}, "on_each_pair's_order": {"agree": 6, "disagree": 0}, "mean_difference": 0.045, "mean_absolute_difference_as_percent_of_the_mean_size": 0.4, "mean_absolute_difference_in_changes_between_members_as_percent_of_their_mean_size": 10.7}, "r²SCAN-D4 against ωB97M-V": {"on_each_member's_sign": {"agree": 4, "disagree": 0}, "on_each_pair's_order": {"agree": 6, "disagree": 0}, "mean_difference": 0.025, "mean_absolute_difference_as_percent_of_the_mean_size": 0.3, "mean_absolute_difference_in_changes_between_members_as_percent_of_their_mean_size": 17.8}, "B2GP-PLYP-D3(BJ) against ωB97M-V": {"on_each_member's_sign": {"agree": 4, "disagree": 0}, "on_each_pair's_order": {"agree": 6, "disagree": 0}, "mean_difference": -0.0475, "mean_absolute_difference_as_percent_of_the_mean_size": 0.4, "mean_absolute_difference_in_changes_between_members_as_percent_of_their_mean_size": 14.8}, "CCSD(T) against ωB97M-V": {"on_each_member's_sign": {"agree": 4, "disagree": 0}, "on_each_pair's_order": {"agree": 6, "disagree": 0}, "mean_difference": -0.0075, "mean_absolute_difference_as_percent_of_the_mean_size": 0.2, "mean_absolute_difference_in_changes_between_members_as_percent_of_their_mean_size": 16.0}}}, {"quantity": "the threshold at 0 K of dissociative attachment, with the electron on what remains, in eV", "methods_and_checks": ["A threshold is the least energy that an electron has to bring for the parts at rest, with no barrier or resonance calculated, and a negative one means that the step gives out energy. Single points in PySCF, in a triple-zeta basis with diffuse functions (quadruple zeta for CCSD(T)), on ωB97X-D3(BJ) structures, with a shared spin–orbit shift and, unless the value is vertical, zero-point energy. A member may never have been made. Each ion has the lowest form that any start reached. Other isomers weren't searched for, and may lie lower. Thresholds of attachment aren't checked against measurements."], "members": [{"member": "e⁻ + SiBr4 → SiBr3⁻ + Br", "ωB97M-V": 0.54, "PBE0-D3(BJ)": 0.69, "r²SCAN-D4": 0.75, "B2GP-PLYP-D3(BJ)": 0.67, "CCSD(T)": 0.62}, {"member": "e⁻ + SiBr3I → SiBr2I⁻ + Br", "ωB97M-V": 0.42, "PBE0-D3(BJ)": 0.58, "r²SCAN-D4": 0.63, "B2GP-PLYP-D3(BJ)": 0.56, "CCSD(T)": 0.5}, {"member": "e⁻ + SiBr2I2 → SiBrI2⁻ + Br", "ωB97M-V": 0.31, "PBE0-D3(BJ)": 0.48, "r²SCAN-D4": 0.52, "B2GP-PLYP-D3(BJ)": 0.46, "CCSD(T)": 0.39}, {"member": "e⁻ + SiBrI3 → SiI3⁻ + Br", "ωB97M-V": 0.22, "PBE0-D3(BJ)": 0.38, "r²SCAN-D4": 0.42, "B2GP-PLYP-D3(BJ)": 0.37, "CCSD(T)": 0.28}], "agreement": {"margin": 0.05, "all methods": {"on_each_member's_sign": {"agree": 4, "disagree": 0}, "on_each_pair's_order": {"agree": 6, "disagree": 0}}, "PBE0-D3(BJ) against ωB97M-V": {"on_each_member's_sign": {"agree": 4, "disagree": 0}, "on_each_pair's_order": {"agree": 6, "disagree": 0}, "mean_difference": 0.16, "mean_absolute_difference_as_percent_of_the_mean_size": 43.0, "mean_absolute_difference_in_changes_between_members_as_percent_of_their_mean_size": 5.6}, "r²SCAN-D4 against ωB97M-V": {"on_each_member's_sign": {"agree": 4, "disagree": 0}, "on_each_pair's_order": {"agree": 6, "disagree": 0}, "mean_difference": 0.207, "mean_absolute_difference_as_percent_of_the_mean_size": 55.7, "mean_absolute_difference_in_changes_between_members_as_percent_of_their_mean_size": 2.8}, "B2GP-PLYP-D3(BJ) against ωB97M-V": {"on_each_member's_sign": {"agree": 4, "disagree": 0}, "on_each_pair's_order": {"agree": 6, "disagree": 0}, "mean_difference": 0.143, "mean_absolute_difference_as_percent_of_the_mean_size": 38.3, "mean_absolute_difference_in_changes_between_members_as_percent_of_their_mean_size": 6.5}, "CCSD(T) against ωB97M-V": {"on_each_member's_sign": {"agree": 4, "disagree": 0}, "on_each_pair's_order": {"agree": 6, "disagree": 0}, "mean_difference": 0.075, "mean_absolute_difference_as_percent_of_the_mean_size": 20.1, "mean_absolute_difference_in_changes_between_members_as_percent_of_their_mean_size": 5.6}}}]}